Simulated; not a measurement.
{"formula": "Ni2AlSi", "space_group": "P4/mmm", "property": "relaxed structure and formation energy", "method": {"name": "r²SCAN", "program": "dft", "known_error": "On alloys and other crystals with few anions or none in our tests, it missed measured formation enthalpies by 0.05 eV per atom and volumes by 1.5% on average. Its competing phases and elements may have used any of our builds. Put on one zero, their energies agreed within 0.13 meV per atom in nine of ten, but about one magnetic run in fifty ended in another state."}, "notes": ["A learned potential took the relaxation's first steps, and DFT finished it. No distortion of lower symmetry was looked for, except any that an order of spins or orbitals brings, so the crystal may be unstable against one.", "The hull is built from a list of measured and predicted phases of these elements, in the same method. Most of those were relaxed by a learned potential and then loosely by DFT, which in a few left the potential's cell as it was.", "In our tests the cohesive energies of 22 transition metals missed by 0.4 eV per atom on average, and a compound carries its elements' errors in proportion.", "The states at the Fermi level are averaged over about 0.1 eV.", "The formation energy is relative to ferromagnetic fcc Ni, fcc Al and diamond Si."], "structure": {"cell": {"a": 2.799, "c": 5.758}, "sites": [["Ni", "2g", 0, 0, 0.2744], ["Al", "1c", 0.5, 0.5, 0], ["Si", "1d", 0.5, 0.5, 0.5]], "relaxed_in": "r²SCAN", "before_relaxation": {"source": "a calculated one from the Alexandria database", "space_group": "P4/mmm", "cell": {"a": 2.821, "c": 5.847}, "sites": [["Ni", "2g", 0, 0, 0.2745], ["Al", "1c", 0.5, 0.5, 0], ["Si", "1d", 0.5, 0.5, 0.5]]}}, "values": {"formation_energy_eV_per_atom": -0.535, "energy_above_hull_meV_per_atom": 49, "cohesive_energy_eV_per_atom": 4.93, "band_gap_eV": 0.0, "states_at_fermi_level_per_eV_per_atom": 0.23, "unenhanced_sommerfeld_coefficient_mJ_per_K2_per_mol_of_atoms": 0.54, "density_g_per_cm3": 6.35, "volume_Å3_per_atom": 11.28, "magnetic_order": "none", "dimensions_of_bonding": 3, "is_polar": false, "nearest_neighbours_Å": {"Ni–Si": 2.37, "Ni–Al": 2.53}, "neighbours": {"Ni": "4 Si at 2.37 Å, 4 Al at 2.53 Å and 5 Ni (1 at 2.60 and 4 at 2.80 Å)", "Al": "8 Ni at 2.53 Å, 4 Al at 2.80 Å and 2 Si at 2.88 Å", "Si": "8 Ni at 2.37 Å, 4 Si at 2.80 Å and 2 Al at 2.88 Å"}, "lowest_mixture_of_other_formulas": [{"formula": "Ni4Al3Si", "space_group": "R3", "share_of_atoms": 0.667, "formation_energy_eV_per_atom": -0.63, "structure_is_from": "our own calculations"}, {"formula": "NiSi", "space_group": "Pnma", "share_of_atoms": 0.333, "formation_energy_eV_per_atom": -0.475, "structure_is_from": "the Materials Project"}], "energy_above_that_mixture_meV_per_atom": 43}, "notes_on_the_results": {"notes": ["The crystal lies 49 meV per atom above another structure of this formula, one from Alexandria in space group P6_3/mmc. That structure has a formation energy of −0.584 eV per atom and 12.0 Å³ per atom, and is listed with 8 atoms in its primitive cell. On its own mesh of k-points, that structure's gap is zero in r²SCAN.", "No lower state came from starting with parallel spins."]}, "run_times": {"relaxation_and_ground_state": ["The learned potential PET-OMat, first guess at the structure, which DFT may not use (4 atoms): 8 s on 4 vCPUs (AMD EPYC).", "r²SCAN single point, 4 runs (4 atoms): from 5 s (192 k-points, spin-polarised) to 8 s (648 k-points, spin-polarised, light settings) on 4 vCPUs (Intel Xeon), summing to 26 s.", "r²SCAN relaxation (4 atoms, 784 k-points, 5 steps): 8 s on 4 vCPUs (Intel Xeon).", "r²SCAN relaxation (4 atoms, 4,624 k-points, 6 steps): 10 s on 16 vCPUs (Intel Xeon).", "r²SCAN single point with band energies (4 atoms, 968 k-points, bands at 413 k-points): 9 s on 4 vCPUs (Intel Xeon).", "Together these used 6.1 vCPU-minutes."]}}